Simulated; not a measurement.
{"material": "amorphous SiO₂/largely crystalline HfO₂ with an oxide layer of 50% Bi and 50% Ca", "family": "dipole layers between amorphous silica and largely crystalline hafnia", "design": {"dopant": "Ca", "codopant": "Bi", "share": 50}, "added_cations_1e14_per_cm2": {"Bi": 3.63, "Ca": 3.63}, "method": "Learned potentials made this structure. NEP89 quenched the two films, and PET-MAD relaxed them, and then, with every mass set to 25 u, melted the middle of the stack at 5000 K, held it at 3200 K for 4.5 ps, cooled it to 1400 K in 9 ps and then to 100 K, and relaxed it. r²SCAN at 500 eV (PAW, Γ point, dipole correction) then relaxed it for up to 12 steps, towards 0.12 eV/Å. Atoms tagged 0 stayed where the potentials put them, and those tagged 2 moved as one body. The undoped stacks' and crystalline oxides' values were calculated beforehand in the DFT code, with the same PAW files. A threshold shift is the vacuum step of a blank, which is the same stack with a layer of HfO₂, less this stack's.", "check_against_measurements": "This method missed its check: for six elements, differences between mean shifts were 0.32 V off, where 0.25 was allowed and predicting no change gives 0.44. That supports a large change's direction, and not its size. The other quantities are unchecked. No measured shift was compared for Bi. No measured shift was compared for Ca.", "limits": "There is no silicon channel, gate metal or fixed charge, and the layer was put at the interface by hand. The potentials have no explicit long-range electrostatics. PET-MAD's energies favour large dipoles more than r²SCAN's do, so it probably exaggerates differences between layers. The slab's free faces can set its gap. The melt's height is fixed by an assumed volume for each oxide, which the added thickness mostly repeats.", "note": "This is one small glass. Its step scatters from glass to glass by 0.6 to 1.2 V, depending on the layer, so only the mean of many is a prediction. A state's shares are as the DFT code divides it among the atoms, and another division would give other shares.", "zero_of_the_shifts": "The blank only adds HfO₂ to HfO₂, which should shift nothing, yet its vacuum step lies 0.26 ± 0.05 V from that of the stack with no layer, for an unknown cause. So the zero of these shifts is unsure by about that much, and those from the blank were mostly more negative than the measured ones.", "threshold_shift_of_all_cells_V": {"mean": -0.897, "standard_error": 0.081, "cells": 127, "mean_from_the_stack_with_no_layer": -0.626}, "r2SCAN": {"vacuum_step_hafnia_less_silica_eV": -0.272, "slab_gap_eV": 3.278, "highest_filled_state_shares": {"O": 0.94, "Si": 0.0, "Hf": 0.03, "Ca": 0.02, "Bi": 0.01}, "lowest_empty_state_shares": {"O": 0.44, "Si": 0.0, "Hf": 0.15, "Ca": 0.0, "Bi": 0.4}, "threshold_shift_V": -1.316, "largest_force_left_eV_per_angstrom": 0.094, "dopants": {"Bi": {"effective_coordination_number": 3.35, "oxygen_bond_angstrom": 2.168, "share_of_its_oxygens_on_Si": 0.53, "share_of_its_oxygens_on_Hf": 0.53}, "Ca": {"effective_coordination_number": 5.24, "oxygen_bond_angstrom": 2.359, "share_of_its_oxygens_on_Si": 0.35, "share_of_its_oxygens_on_Hf": 0.65}}, "Si_O_Si_bridges": 43, "oxygens_on_one_Si": 10, "O_O_bonds": 0}, "structure_from_the_learned_potentials": {"cell_angstrom": [10.5, 10.5, 29.0], "elements": "O Si O O Si O O O O O O O Si Si O O Si Si O O Si O O O O O O Si Si O Si Si O Si Si Si O Si O O O Si Si O O O O O Si Si O O Si Si O O O O O O Si O O O O Si O O O O Si O O O O Hf O O Hf O O O O O O O Hf O O O O O O Hf O O O O Hf O O O Hf Hf O O Hf Hf O O O O O O O O Hf O Hf O Hf Hf O Hf O Hf O Hf O Hf Hf O Hf O O Hf O Hf Hf O O Hf O Hf O O Ca O Bi Ca Bi O Bi O O O O Bi O O Ca Ca", "tags": "111010100010011100000100100111111011000101011111000100100001010010110010122222112211112221212122112212111122211111121222122221212111212122211211111111111111111111", "positions_angstrom": [[1.942, 5.071, 10.157], [0.719, 9.259, 14.519], [10.446, 1.14, 10.266], [10.174, 3.996, 5.204], [6.016, 1.827, 11.835], [6.128, 1.006, 5.681], [5.858, 1.797, 10.228], [4.032, 7.667, 8.305], [0.287, 7.834, 7.519], [8.171, 8.088, 7.869], [5.951, 0.255, 12.267], [9.475, 1.37, 5.595], [5.433, 10.312, 6.576], [2.777, 3.942, 9.304], [9.597, 9.057, 9.864], [8.808, 10.485, 11.944], [9.619, 8.668, 8.269], [2.504, 10.096, 6.837], [2.319, 4.42, 5.582], [2.261, 8.677, 6.035], [0.765, 8.012, 5.975], [6.973, 6.763, 10.009], [1.303, 0.606, 6.464], [10.314, 9.224, 5.364], [6.104, 4.397, 14.302], [5.412, 8.695, 6.258], [7.575, 3.194, 5.505], [1.514, 4.691, 11.72], [5.184, 9.342, 11.908], [4.016, 3.614, 10.263], [7.402, 4.16, 13.385], [9.183, 0.094, 10.386], [10.006, 3.867, 9.763], [4.936, 7.294, 7.001], [4.285, 4.114, 11.758], [0.491, 2.629, 10.182], [6.409, 2.52, 7.808], [6.594, 1.3, 8.869], [6.242, 6.45, 7.448], [1.771, 2.668, 9.176], [8.523, 5.543, 8.427], [6.48, 6.464, 11.522], [10.264, 0.127, 6.248], [8.029, 0.818, 9.478], [0.941, 3.151, 11.679], [3.997, 9.224, 13.005], [5.22, 5.447, 11.625], [6.138, 7.964, 12.108], [9.132, 2.937, 5.912], [0.816, 5.0, 5.836], [6.099, 10.469, 8.059], [2.352, 8.084, 10.423], [6.217, 2.586, 6.183], [9.75, 4.507, 8.301], [0.653, 5.832, 12.384], [9.269, 3.171, 7.516], [0.504, 5.069, 7.434], [4.152, 6.164, 6.124], [0.719, 6.55, 5.271], [4.601, 9.343, 10.362], [3.755, 4.588, 6.355], [2.951, 4.608, 12.522], [2.544, 9.824, 8.429], [3.454, 4.271, 7.918], [9.984, 8.372, 15.138], [7.463, 6.754, 8.441], [4.807, 2.746, 12.481], [7.273, 2.787, 12.372], [3.888, 0.28, 6.435], [4.923, 3.544, 5.856], [3.384, 8.747, 9.38], [9.679, 10.195, 7.711], [1.534, 0.645, 20.256], [2.753, 2.462, 21.776], [0.027, 2.454, 21.971], [4.157, 7.704, 22.267], [2.785, 0.705, 23.727], [8.036, 0.706, 23.728], [9.176, 4.328, 16.345], [8.552, 10.224, 17.38], [0.021, 5.95, 21.976], [8.031, 4.205, 23.742], [0.296, 5.442, 17.215], [9.191, 4.319, 20.191], [3.424, 9.539, 18.095], [8.36, 5.312, 18.07], [9.404, 4.201, 22.267], [2.781, 4.202, 23.737], [0.346, 0.699, 23.786], [0.769, 8.702, 12.97], [2.744, 5.948, 21.779], [6.42, 1.191, 18.625], [7.994, 5.948, 21.781], [10.174, 5.933, 19.167], [8.003, 2.464, 21.781], [0.027, 9.449, 21.968], [5.815, 9.789, 16.878], [1.392, 7.327, 19.403], [1.494, 2.453, 23.359], [8.033, 7.702, 23.732], [0.457, 0.341, 14.69], [5.592, 7.708, 23.796], [1.894, 4.073, 17.132], [4.877, 3.375, 15.538], [8.695, 6.057, 15.338], [1.336, 4.68, 19.592], [4.157, 4.205, 22.266], [6.745, 2.456, 23.364], [5.273, 9.453, 21.975], [6.663, 3.583, 19.741], [8.982, 0.673, 20.103], [5.229, 3.535, 17.42], [9.508, 7.658, 17.832], [4.131, 4.326, 20.139], [2.989, 3.764, 15.532], [0.342, 7.702, 23.791], [5.37, 9.819, 18.864], [5.597, 0.705, 23.789], [9.409, 7.7, 22.264], [5.59, 4.205, 23.795], [8.952, 9.291, 19.204], [4.162, 0.707, 22.263], [2.781, 7.701, 23.734], [6.741, 5.954, 23.367], [5.278, 2.457, 21.974], [8.398, 2.468, 19.363], [5.27, 5.956, 21.98], [2.138, 9.374, 19.618], [2.751, 9.452, 21.778], [2.984, 6.032, 19.593], [7.069, 0.903, 16.557], [9.3, 7.498, 20.216], [1.493, 9.449, 23.359], [8.08, 0.808, 14.855], [8.003, 9.452, 21.779], [1.467, 2.522, 19.953], [0.339, 4.2, 23.793], [9.414, 0.701, 22.261], [6.743, 9.453, 23.361], [4.382, 0.767, 20.076], [6.984, 8.709, 19.153], [1.489, 5.949, 23.363], [3.998, 7.764, 20.096], [4.906, 2.655, 19.186], [7.602, 5.613, 12.446], [2.076, 8.836, 15.29], [10.463, 0.967, 16.999], [8.196, 2.616, 17.219], [2.511, 7.641, 12.466], [1.239, 7.667, 17.055], [6.999, 5.666, 19.736], [5.289, 1.477, 15.47], [8.183, 7.883, 16.303], [8.695, 3.786, 14.265], [2.937, 5.784, 17.621], [10.381, 2.462, 18.776], [0.523, 9.631, 18.435], [9.445, 1.444, 13.469], [0.307, 3.159, 16.144], [2.768, 2.646, 18.403], [9.523, 6.867, 13.353], [3.992, 10.026, 15.623]]}, "structure_after_r2SCAN": {"cell_angstrom": [10.5, 10.5, 29.0], "elements": "O Si O O Si O O O O O O O Si Si O O Si Si O O Si O O O O O O Si Si O Si Si O Si Si Si O Si O O O Si Si O O O O O Si Si O O Si Si O O O O O O Si O O O O Si O O O O Si O O O O Hf O O Hf O O O O O O O Hf O O O O O O Hf O O O O Hf O O O Hf Hf O O Hf Hf O O O O O O O O Hf O Hf O Hf Hf O Hf O Hf O Hf O Hf Hf O Hf O O Hf O Hf Hf O O Hf O Hf O O Ca O Bi Ca Bi O Bi O O O O Bi O O Ca Ca", "tags": "111010100010011100000100100111111011000101011111000100100001010010110010122222112211112221212122112212111122211111121222122221212111212122211211111111111111111111", "positions_angstrom": [[1.896, 5.082, 10.085], [0.586, 9.355, 14.214], [10.426, 1.144, 10.271], [10.174, 3.996, 5.204], [5.935, 1.866, 11.774], [6.128, 1.006, 5.681], [5.778, 1.787, 10.171], [4.032, 7.667, 8.305], [0.287, 7.834, 7.519], [8.171, 8.088, 7.869], [5.911, 0.302, 12.221], [9.475, 1.37, 5.595], [5.433, 10.312, 6.576], [2.727, 3.933, 9.272], [9.592, 9.053, 9.858], [8.773, 10.462, 11.921], [9.619, 8.668, 8.269], [2.504, 10.096, 6.837], [2.319, 4.42, 5.582], [2.261, 8.677, 6.035], [0.765, 8.012, 5.975], [6.939, 6.858, 9.965], [1.303, 0.606, 6.464], [10.314, 9.224, 5.364], [6.035, 4.5, 14.087], [5.412, 8.695, 6.258], [7.575, 3.194, 5.505], [1.48, 4.742, 11.66], [5.142, 9.396, 11.855], [3.94, 3.577, 10.246], [7.336, 4.237, 13.188], [9.171, 0.086, 10.381], [9.974, 3.864, 9.763], [4.936, 7.294, 7.001], [4.234, 4.163, 11.699], [0.475, 2.632, 10.17], [6.409, 2.52, 7.808], [6.594, 1.3, 8.869], [6.242, 6.45, 7.448], [1.718, 2.664, 9.118], [8.523, 5.543, 8.427], [6.396, 6.52, 11.441], [10.264, 0.127, 6.248], [8.022, 0.828, 9.477], [0.957, 3.18, 11.642], [3.945, 9.292, 12.931], [5.151, 5.495, 11.484], [6.074, 8.003, 12.065], [9.132, 2.937, 5.912], [0.816, 5.0, 5.836], [6.099, 10.469, 8.059], [2.387, 8.038, 10.412], [6.217, 2.586, 6.183], [9.75, 4.507, 8.301], [0.606, 5.892, 12.285], [9.269, 3.171, 7.516], [0.504, 5.069, 7.434], [4.152, 6.164, 6.124], [0.719, 6.55, 5.271], [4.59, 9.392, 10.308], [3.755, 4.588, 6.355], [2.921, 4.707, 12.454], [2.544, 9.824, 8.429], [3.454, 4.271, 7.918], [9.827, 8.504, 14.802], [7.463, 6.754, 8.441], [4.726, 2.785, 12.449], [7.183, 2.876, 12.182], [3.888, 0.28, 6.435], [4.923, 3.544, 5.856], [3.377, 8.742, 9.375], [9.679, 10.195, 7.711], [1.294, 0.765, 19.912], [2.57, 2.583, 21.389], [-0.156, 2.575, 21.584], [3.974, 7.825, 21.879], [2.602, 0.826, 23.34], [7.854, 0.827, 23.341], [9.05, 4.429, 16.034], [8.363, 10.276, 17.041], [-0.162, 6.072, 21.588], [7.848, 4.326, 23.355], [0.153, 5.545, 16.869], [8.968, 4.486, 19.794], [3.216, 9.651, 17.707], [8.168, 5.492, 17.659], [9.221, 4.322, 21.88], [2.598, 4.324, 23.35], [0.163, 0.82, 23.399], [0.683, 8.834, 12.657], [2.561, 6.069, 21.392], [6.249, 1.27, 18.308], [7.811, 6.069, 21.394], [10.026, 6.063, 18.814], [7.821, 2.585, 21.394], [-0.155, 9.57, 21.58], [5.648, 9.85, 16.575], [1.235, 7.447, 19.064], [1.312, 2.574, 22.972], [7.851, 7.823, 23.345], [0.415, 0.433, 14.476], [5.409, 7.829, 23.409], [1.748, 4.165, 16.789], [4.713, 3.411, 15.179], [8.624, 6.148, 14.953], [1.185, 4.8, 19.209], [3.974, 4.326, 21.879], [6.563, 2.578, 22.976], [5.09, 9.574, 21.588], [6.468, 3.709, 19.358], [8.793, 0.775, 19.725], [5.04, 3.575, 17.054], [9.391, 7.771, 17.481], [3.943, 4.434, 19.75], [2.832, 3.802, 15.191], [0.159, 7.823, 23.404], [5.166, 9.855, 18.537], [5.414, 0.826, 23.402], [9.226, 7.821, 21.876], [5.407, 4.326, 23.408], [8.748, 9.396, 18.865], [3.98, 0.828, 21.876], [2.599, 7.822, 23.347], [6.558, 6.075, 22.98], [5.095, 2.578, 21.586], [8.194, 2.576, 19.024], [5.087, 6.077, 21.593], [1.945, 9.519, 19.252], [2.568, 9.573, 21.391], [2.839, 6.157, 19.214], [6.894, 0.984, 16.268], [9.114, 7.6, 19.844], [1.311, 9.57, 22.972], [7.99, 0.946, 14.612], [7.82, 9.573, 21.392], [1.282, 2.64, 19.61], [0.157, 4.321, 23.406], [9.231, 0.822, 21.874], [6.561, 9.574, 22.974], [4.167, 0.849, 19.7], [6.806, 8.769, 18.798], [1.307, 6.07, 22.976], [3.872, 7.902, 19.687], [4.722, 2.741, 18.833], [7.554, 5.661, 12.266], [1.949, 8.811, 14.912], [10.266, 1.065, 16.721], [8.028, 2.712, 16.901], [2.444, 7.691, 12.486], [1.097, 7.756, 16.723], [6.839, 5.796, 19.34], [5.136, 1.522, 15.153], [8.046, 7.925, 15.978], [8.626, 3.82, 14.03], [2.787, 5.912, 17.248], [10.175, 2.618, 18.467], [0.348, 9.74, 18.074], [9.407, 1.566, 13.299], [0.165, 3.231, 15.835], [2.579, 2.718, 18.048], [9.42, 7.058, 13.009], [3.813, 10.1, 15.36]]}, "run_times": ["melt and quench of 2 cells with the learned potential PET-MAD, 64 runs (162 atoms): 3,067 to 6,773 s each on 4 vCPUs (AMD EPYC, Intel Xeon).", "r²SCAN relaxation, 128 runs (162 atoms): 112 to 903 s each on 16 vCPUs (AMD EPYC, Intel Xeon).", "HSE06 single point, 4 runs (162 atoms): 463 to 796 s each on 16 vCPUs (AMD EPYC)."]}